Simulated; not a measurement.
{"material": "amorphous Si₅₉B₃₁Ti₁₀ oxide", "family": "silicate glasses and oxynitrides", "design": {"base": "Si", "second": "Ti", "second_percent": 10, "third": "B", "third_percent": 31, "fourth": null, "fourth_percent": 0, "nitrogen": 0}, "nominal_atomic_percent": {"B": 10.9, "O": 64.85, "Si": 20.74, "Ti": 3.51}, "method": "One cell of this glass, which learned potentials quenched from the melt and DFT then relaxed. One cell's values scatter about the glass's. Springs kept the hot anions from pairing. So fast a quench leaves more disorder than a real glass has, and the composition may really crystallise or unmix. VASP then calculated the cells in r²SCAN+rVV10 at one k-point, without spin. A learned potential proposes how the ions follow a strain or a field, and directions in which it slides are pinned. That can leave one cell's modulus a fifth too high. The moduli are Voigt's averages, an upper bound. Neighbours are counted within 1.32 times the cation's usual distance to its three nearest anions, and their means are over the cations. The mean bond length averages each kind of bond's median. The formation energy is from the elements' crystals and molecules, with no correction. The electrons' responses are plain r²SCAN's. The spectrum is of independent electrons on a finer mesh, with the empty bands raised by HSE06's shift. Tauc's line is fitted where α is 30,000 to 100,000 per cm, and no gap is given where it ends well below the cells' lowest transitions. The index is at 633 nm, from ε∞ in a finite field, with that spectrum's dispersion.", "check_against_measurements": {"summary": "Against measurements on dense films and bulk glasses of oxides and oxynitrides, this method's mean error, and its root-mean-square error in a change, were: density 1% low and 5% (45 cases); Young's modulus 18% low and 21% (29 cases); index 1% high and 3% (34 cases); dielectric constant κ 3% low and 37% (76 cases); Tauc gap 13% low and 23% (31 cases, and 1 with no value). Over amorphous materials of all sorts, they were 1% high and 2% for 50 bond lengths, and 1% high and 13% for 53 coordination numbers. No formation energy or thermal conductivity was compared.", "properties": {"density": {"bar": "met", "least_change_taken_as_resolved": "12%"}, "Young's modulus": {"bar": "missed, with an error in a change of 21% (23% among films), against a bar of 11% and 64% for predicting no change", "least_change_taken_as_resolved": "26%"}, "refractive index": {"bar": "missed, with an error in a change of 4.1% among films, against a bar of 3.5% and 19% for predicting no change", "least_change_taken_as_resolved": "7%"}, "dielectric constant κ": {"bar": "missed, with an error in a change of 37% (45% among films), against a bar of 15% and 90% for predicting no change", "least_change_taken_as_resolved": "57%"}, "Tauc gap": {"bar": "missed, with an error in a change of 23%, against a bar of 9% and 39% for predicting no change", "least_change_taken_as_resolved": "26%"}, "mean bond length": {"bar": "missed, with an error in a change of 2.7% among films, against a bar of 2% and 22% for predicting no change", "least_change_taken_as_resolved": "4%"}, "mean coordination number": {"bar": "missed, with an error in a change of 13% (15% among films), against a bar of 10% and 69% for predicting no change", "least_change_taken_as_resolved": "17%"}}}, "atoms_in_the_cell": {"B": 12, "O": 66, "Si": 21, "Ti": 3}, "density_g_per_cm3": 2.249, "youngs_modulus_gpa": 48.471, "mean_coordination": 3.722, "mean_bond_length_angstrom": 1.57, "formation_energy_ev_per_atom": -2.868, "static_dielectric_constant": 4.277, "refractive_index": 1.533, "tauc_gap_ev": 5.069, "bulk_modulus_gpa": 35.87, "shear_modulus_gpa": 19.012, "electronic_dielectric_constant": 2.313, "hse06_gap_between_levels_at_gamma_ev": 5.224, "failures": [], "structure_from_the_learned_potential": {"cubic_cell_side_angstrom": 11.222, "positions_angstrom": {"B": [[0.558, 0.664, 6.247], [8.625, 4.436, 11.143], [9.297, 7.923, 0.649], [10.119, 9.285, 2.418], [8.63, 4.399, 6.561], [7.648, 4.801, 4.156], [5.144, 10.024, 1.608], [4.062, 8.248, 0.674], [0.454, 3.49, 3.784], [11.09, 4.217, 6.216], [9.507, 10.277, 8.016], [2.82, 2.872, 3.303]], "O": [[4.244, 5.135, 5.233], [5.672, 6.883, 6.852], [3.629, 9.167, 10.984], [3.406, 6.251, 8.225], [9.467, 8.493, 3.315], [5.06, 2.649, 5.812], [6.429, 4.181, 4.077], [7.957, 3.186, 10.672], [2.558, 1.624, 2.808], [5.905, 6.294, 2.049], [9.846, 7.344, 10.773], [7.886, 0.511, 10.566], [4.743, 7.677, 4.574], [9.793, 4.354, 0.704], [8.194, 10.561, 7.72], [3.124, 10.285, 8.762], [1.035, 4.621, 6.807], [8.161, 5.462, 3.073], [3.859, 6.926, 0.473], [4.746, 8.717, 1.765], [2.343, 10.439, 3.6], [1.639, 0.138, 6.878], [6.143, 9.359, 6.279], [5.578, 3.347, 9.44], [9.605, 6.997, 8.193], [9.949, 9.047, 1.097], [6.355, 10.308, 1.04], [8.46, 9.886, 5.219], [6.702, 0.616, 5.926], [7.506, 5.115, 0.472], [0.972, 1.515, 9.388], [2.312, 6.937, 5.017], [9.709, 7.45, 5.651], [7.308, 7.592, 4.763], [8.41, 4.727, 5.267], [0.345, 0.474, 4.915], [4.955, 8.348, 8.885], [0.892, 3.135, 0.282], [4.437, 4.396, 0.833], [8.909, 5.099, 9.795], [5.974, 5.942, 9.185], [4.128, 3.223, 3.441], [5.774, 1.589, 0.398], [7.608, 4.24, 7.474], [4.556, 0.542, 4.297], [9.863, 1.768, 0.614], [2.915, 9.126, 6.439], [10.219, 9.371, 7.305], [8.197, 7.461, 1.302], [3.498, 5.994, 2.862], [0.79, 7.501, 7.038], [5.491, 10.757, 9.863], [4.238, 0.302, 6.826], [0.709, 9.059, 4.983], [0.349, 5.861, 9.416], [2.158, 3.888, 9.254], [11.018, 10.242, 2.8], [4.283, 11.033, 1.891], [11.0, 3.747, 4.934], [3.182, 2.075, 10.733], [10.238, 10.943, 8.958], [10.972, 3.083, 2.688], [1.819, 3.678, 3.737], [9.64, 2.144, 9.206], [10.898, 1.381, 7.007], [9.935, 4.291, 6.974]], "Si": [[8.742, 8.356, 4.723], [3.712, 6.43, 4.399], [10.811, 1.204, 8.635], [4.443, 5.841, 1.548], [3.444, 0.308, 3.152], [5.953, 7.878, 5.624], [2.998, 10.571, 7.195], [1.737, 8.169, 5.86], [0.791, 10.383, 4.051], [10.395, 7.802, 7.057], [4.987, 3.812, 4.683], [10.715, 3.084, 1.097], [8.831, 1.818, 10.578], [1.765, 2.651, 10.23], [10.021, 6.281, 9.585], [7.462, 6.089, 1.741], [5.145, 1.034, 5.717], [7.378, 10.42, 6.305], [4.33, 9.642, 9.613], [4.931, 6.832, 8.302], [6.376, 0.196, 11.061]], "Ti": [[7.0, 4.46, 9.161], [4.753, 2.929, 10.995], [1.747, 5.361, 8.331]]}}, "structure_relaxed_by_dft": {"cubic_cell_side_angstrom": 11.231, "positions_angstrom": {"B": [[0.563, 0.667, 6.253], [8.635, 4.441, 11.145], [9.295, 7.931, 0.641], [10.126, 9.29, 2.416], [8.635, 4.415, 6.573], [7.653, 4.822, 4.167], [5.154, 10.024, 1.611], [4.073, 8.25, 0.68], [0.456, 3.5, 3.791], [11.099, 4.225, 6.226], [9.515, 10.285, 8.019], [2.833, 2.878, 3.306]], "O": [[4.24, 5.138, 5.245], [5.683, 6.884, 6.862], [3.656, 9.179, 10.999], [3.405, 6.271, 8.223], [9.469, 8.499, 3.311], [5.056, 2.649, 5.816], [6.436, 4.197, 4.095], [7.967, 3.19, 10.678], [2.58, 1.631, 2.798], [5.901, 6.287, 2.041], [9.842, 7.347, 10.776], [7.893, 0.518, 10.57], [4.742, 7.676, 4.585], [9.815, 4.36, 0.686], [8.2, 10.568, 7.721], [3.126, 10.299, 8.778], [1.037, 4.633, 6.821], [8.16, 5.479, 3.074], [3.858, 6.927, 0.472], [4.76, 8.714, 1.773], [2.343, 10.455, 3.608], [1.645, 0.133, 6.878], [6.147, 9.362, 6.284], [5.602, 3.334, 9.453], [9.601, 7.006, 8.192], [9.953, 9.056, 1.09], [6.365, 10.313, 1.034], [8.465, 9.886, 5.222], [6.705, 0.613, 5.922], [7.518, 5.114, 0.474], [0.977, 1.522, 9.391], [2.308, 6.943, 5.019], [9.722, 7.458, 5.649], [7.31, 7.594, 4.766], [8.411, 4.768, 5.284], [0.343, 0.475, 4.92], [4.962, 8.361, 8.89], [0.905, 3.129, 0.282], [4.427, 4.389, 0.831], [8.91, 5.107, 9.795], [5.975, 5.951, 9.204], [4.141, 3.239, 3.442], [5.783, 1.589, 0.415], [7.612, 4.243, 7.488], [4.555, 0.539, 4.305], [9.872, 1.776, 0.62], [2.917, 9.121, 6.462], [10.227, 9.375, 7.313], [8.188, 7.472, 1.292], [3.496, 5.993, 2.867], [0.786, 7.499, 7.045], [5.498, 10.774, 9.869], [4.243, 0.297, 6.834], [0.715, 9.071, 4.996], [0.343, 5.869, 9.409], [2.157, 3.9, 9.266], [11.028, 10.243, 2.807], [4.289, 11.031, 1.895], [11.006, 3.755, 4.942], [3.2, 2.066, 10.723], [10.253, 10.952, 8.959], [10.99, 3.103, 2.685], [1.825, 3.668, 3.76], [9.652, 2.144, 9.218], [10.915, 1.388, 7.018], [9.943, 4.296, 6.986]], "Si": [[8.748, 8.356, 4.718], [3.709, 6.43, 4.407], [10.824, 1.206, 8.644], [4.435, 5.836, 1.547], [3.451, 0.306, 3.151], [5.957, 7.88, 5.63], [2.999, 10.577, 7.207], [1.737, 8.171, 5.873], [0.792, 10.391, 4.058], [10.4, 7.807, 7.058], [4.994, 3.819, 4.691], [10.733, 3.091, 1.096], [8.841, 1.822, 10.59], [1.777, 2.649, 10.237], [10.021, 6.292, 9.583], [7.462, 6.097, 1.739], [5.147, 1.033, 5.723], [7.383, 10.427, 6.308], [4.337, 9.655, 9.621], [4.935, 6.843, 8.312], [6.385, 0.198, 11.07]], "Ti": [[7.0, 4.466, 9.166], [4.766, 2.925, 11.005], [1.749, 5.369, 8.339]]}}, "run_times": ["melt and quench on the learned potential PET-MAD-S 1.6, 6 runs (97 to 102 atoms): 3,377 to 8,002 s each on 4 vCPUs (AMD EPYC, Intel Xeon).", "r²SCAN+rVV10 relaxation in VASP, 6 runs (97 to 102 atoms): 286 to 1,701 s each on 16 vCPUs (AMD EPYC, Intel Xeon).", "r²SCAN response to a field in VASP, 4 runs (97 to 102 atoms): 1,452 to 1,757 s each on 16 vCPUs (AMD EPYC, Intel Xeon).", "r²SCAN response to a field in VASP (again, by damped steps, as the Born charges had missed their sum rule), with no result: 1,890 s on 16 vCPUs (AMD EPYC).", "r²SCAN+rVV10 elastic constants in VASP, 6 runs (97 to 102 atoms): 870 to 1,732 s each on 16 vCPUs (AMD EPYC, Intel Xeon).", "HSE06 levels in VASP, 4 runs (97 to 102 atoms): 116 to 154 s each on 16 vCPUs (AMD EPYC, Intel Xeon).", "r²SCAN optical spectrum in VASP, 4 runs (97 to 102 atoms): 466 to 735 s each on 16 vCPUs (AMD EPYC, Intel Xeon).", "r²SCAN response to a field in VASP (again, by damped steps, as the Born charges had missed their sum rule), 2 runs (100 to 102 atoms): 1,111 to 1,145 s each on 16 vCPUs (Intel Xeon).", "r²SCAN+rVV10 force constants in VASP, 3 runs (100 to 102 atoms): 518 to 911 s each on 16 vCPUs (AMD EPYC, Intel Xeon)."]}